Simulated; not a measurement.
{"formula": "Sc2CrC3", "space_group": "Pbam", "property": "relaxed structure and formation energy", "method": {"name": "r²SCAN", "program": "dft", "known_error": "On magnetic metals in our tests, it missed measured formation enthalpies by 0.08 eV per atom and volumes by 2% on average. Its competing phases and elements may have used any of our builds. Put on one zero, their energies agreed within 0.13 meV per atom in nine of ten, but about one magnetic run in fifty ended in another state."}, "notes": ["A learned potential took the relaxation's first steps, and DFT finished it. No distortion of lower symmetry was looked for, except any that an order of spins or orbitals brings, so the crystal may be unstable against one.", "The hull is built from a list of measured and predicted phases of these elements, in the same method. Most of those were relaxed by a learned potential and then loosely by DFT, which in a few left the potential's cell as it was.", "In our tests the cohesive energies of 22 transition metals missed by 0.4 eV per atom on average, and a compound carries its elements' errors in proportion.", "The states at the Fermi level are averaged over about 0.1 eV.", "A label such as Sc1 counts that element's sites, in the structure's order.", "The formation energy is relative to hcp Sc (ferromagnetic in r²SCAN, unlike the real metal; the moments lower that metal by about 40 meV per Sc atom), antiferromagnetic bcc Cr and graphite.", "Our list of phases has no other structure of this formula, so none was compared.", "r²SCAN puts the magnetic metals Cr, Fe and Co too low in energy beside many of their compounds, so one that has been made can seem unstable, most of all where that element is among its competing phases. In our tests, the formation energies of CoSb, Co₂P, Zr₂Co, HfCo₂, FeGe, FeSi and Cr₃Si lay about 0.1 to 0.2 eV per atom above measured ones, but those of Pt's alloys with Cr or Fe (CrPt₃, FePt, FePt₃ and Fe₃Pt) lay about as far below.", "r²SCAN can give a metal moments that are too large, or that the real one lacks, and can choose the wrong order."], "structure": {"cell": {"a": 5.771, "b": 14.095, "c": 3.284}, "sites": [["Sc", "2a", 0, 0, 0], ["Sc", "2d", 0, 0.5, 0.5], ["Sc", "4g", 0.1242, 0.3129, 0], ["Cr", "4h", 0.2013, 0.1539, 0.5], ["C", "4g", 0.1819, 0.5919, 0], ["C", "4h", 0.1053, 0.7784, 0.5], ["C", "4h", 0.1376, 0.8825, 0.5]], "relaxed_in": "r²SCAN", "before_relaxation": {"source": "a measured one from the Crystallography Open Database", "space_group": "Pbam", "cell": {"a": 5.809, "b": 14.111, "c": 3.271}, "sites": [["Sc", "2a", 0, 0, 0], ["Sc", "2d", 0, 0.5, 0.5], ["Sc", "4g", 0.1194, 0.3122, 0], ["Cr", "4h", 0.2007, 0.1538, 0.5], ["C", "4g", 0.174, 0.591, 0], ["C", "4h", 0.11, 0.7799, 0.5], ["C", "4h", 0.145, 0.8835, 0.5]]}}, "values": {"formation_energy_eV_per_atom": -0.483, "energy_above_hull_meV_per_atom": 13, "cohesive_energy_eV_per_atom": 6.21, "band_gap_eV": 0.0, "states_at_fermi_level_per_eV_per_atom": 0.34, "unenhanced_sommerfeld_coefficient_mJ_per_K2_per_mol_of_atoms": 0.79, "density_g_per_cm3": 4.42, "volume_Å3_per_atom": 11.13, "magnetic_order": "ferromagnetic", "kind_of_order_is_decided_in_this_method": true, "net_moment_μB_per_formula_unit": 1.1, "dimensions_of_bonding": 3, "is_polar": false, "nearest_neighbours_Å": {"C–C": 1.48, "Cr–C": 1.98, "Sc–C": 2.22}, "neighbours": {"Sc1": "6 C (2 at 2.25 and 4 at 2.46 Å), 4 Cr at 2.96 Å and 8 Sc (2 at 3.28, 4 at 3.32 and 2 at 3.41 Å) [ScC₆ octahedron, angles 83 to 97°]", "Sc2": "6 C (4 at 2.34 and 2 at 2.67 Å), 2 Cr at 2.77 Å and 10 Sc (4 at 3.19, 2 at 3.28 and 4 at 3.32 Å) [ScC₆ octahedron, uneven bonds]", "Sc3": "7 C at 2.22 to 2.47 Å, 4 Cr (2 at 2.81 and 2 at 2.98 Å) and 7 Sc at 3.19 to 3.41 Å [1 more C at 3.31 Å]", "Cr": "5 C at 1.98 to 2.08 Å and 7 Sc at 2.77 to 2.98 Å", "C1": "2 Cr at 1.98 Å (112° apart) and 4 Sc (1 at 2.22, 1 at 2.25 and 2 at 2.34 Å)", "C2": "1 C at 1.48 Å, 2 Cr at 2.01 and 2.08 Å and 4 Sc (2 at 2.32 and 2 at 2.47 Å)", "C3": "1 C at 1.48 Å, 1 Cr at 2.02 Å (C–C–Cr 68°) and 5 Sc (2 at 2.36, 2 at 2.46 and 1 at 2.67 Å)"}, "shortest_distances_of_other_pairs_Å": {"Cr–Cr": 3.28}, "lowest_mixture_of_other_formulas": [{"formula": "Sc3CrC4", "space_group": "Immm", "share_of_atoms": 0.667, "formation_energy_eV_per_atom": -0.552, "structure_is_from": "Alexandria"}, {"formula": "Sc2Cr2C3", "space_group": "C2/m", "share_of_atoms": 0.292, "formation_energy_eV_per_atom": -0.442, "structure_is_by_analogy": true}, {"formula": "C", "share_of_atoms": 0.042}], "energy_above_that_mixture_meV_per_atom": 13}, "measured": ["Measured at an unlisted temperature: a = 5.809 Å, b = 14.111 Å and c = 3.271 Å (Kristallografiya 35, 47, 1990; COD 1536524). The relaxed volume is 0.4% smaller. In the measured cell, the relaxed fractional coordinates put every atom within 0.05 Å of its measured place.", "Measured: volume 11.17 Å³/atom (diffraction)."], "notes_on_the_results": {"notes": ["Through its 6 C, Sc1 shares edges with 8 Sc and 4 Cr, and corners with 6 Sc (Sc–C–Sc 159 to 178°). Through its 6 C, Sc2 shares edges with 10 Sc and 2 Cr, and corners with 6 Cr. Through its 7 C, Sc3 shares faces with 2 Sc, edges with 5 Sc and 6 Cr, and corners with 7 Sc. Through its 5 C, Cr shares edges with 9 Sc, and corners with 3 Sc and 4 Cr (Cr–C–Cr 112 to 151°).", "The relaxed crystal is itself among the listed phases, one from the Materials Project, and the Materials Project or the COD lists a sample in its space group."]}, "run_times": {"relaxation_and_ground_state": ["The learned potential PET-OMat, first guess at the structure, which DFT may not use (24 atoms): 15 s on 4 vCPUs (AMD EPYC).", "r²SCAN single point (24 atoms, 36 k-points, spin-polarised): 19 s on 4 vCPUs (AMD EPYC).", "r²SCAN single point, 28 runs: from 9 s (24 atoms, 160 k-points, light settings) to 3.7 min (96 atoms, 96 k-points, spin-polarised) on 16 vCPUs (AMD EPYC), summing to 21 min.", "r²SCAN relaxation, 5 runs (spin-polarised): from 22 s (24 atoms, 140 k-points, 7 steps) to 4.9 min (96 atoms, 40 k-points, 6 steps) on 16 vCPUs (AMD EPYC), summing to 9.6 min.", "r²SCAN single point (48 atoms, 80 k-points, spin-polarised, light settings): 54 s on 16 vCPUs (AMD EPYC).", "r²SCAN single point with band energies (24 atoms, 384 k-points, bands at 158 k-points, spin-polarised): 56 s on 16 vCPUs (AMD EPYC).", "Together these used 8.6 vCPU-hours."]}}